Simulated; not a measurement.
{"formula": "InP", "crystal": "InP", "space_group": "F-43m", "property": "how much a point defect lowers the lattice thermal conductivity", "of": {"defect": "Na on In's site", "site": "4a (0, 0, 0)", "charge": -2, "unpaired_electrons": 0, "guest's_distance_from_that_site_in_r²SCAN_Å": 0.0, "masses_amu": {"Na": 23.0, "In": 114.8}, "1e20_per_cm3_as_percent_of_the_atoms": 0.26}, "series": ["Defects on In's site in InP, at a charge of −2, as scatterers of heat", "Na on In's site in InP, at each charge, as a scatterer of heat", "Na on In's site in different crystals, at a charge of −2, as a scatterer of heat"], "method": {"programs": "VASP 6.6.1 for the forces, phono3py 4.13 for three-phonon scattering and the Boltzmann equation, FourPhonon 1.3 for four-phonon scattering, and our own scripts for the sum over the three lowest branches, isotope scattering (by Tamura's formula), relaxations, force constants and T-matrix", "steps": ["The defect's spin and starting structure were taken from a separate search of ours in VASP, among several structures. By that search's energies in r²SCAN+rVV10, set against HSE06's band edges, this is its stable charge for Fermi levels from 0.74 to 1.42 eV above the valence-band top, in a gap of 1.42 eV.", "It was relaxed in r²SCAN in supercells of 64 and 216 sites, and from r²SCAN's structure in HSE06 and in PBEsol in 64, each at that method's own lattice constants, in a uniform background charge. Since one k-point can distort a defect in the small supercell, r²SCAN relaxed it there with 4 symmetric ones, and the force that one alone then leaves was taken out of the other two methods' relaxations. Its distances and stretching constants are given for the large supercell in r²SCAN, and for the small one in the other two.", "In each of those, force constants were calculated for the guest and its first neighbours, and for any far-moved or spin-bearing atoms and their neighbours, by moves of ±0.02 Å, with symmetry used for equivalent atoms. In r²SCAN's small supercell that was done for the nearest 17 atoms, out to about the second neighbours, and every method takes the outer ones' part from there. HSE06 and PBEsol take the change from the small supercell to the large one from r²SCAN. Further out, to about 12 Å, the change in the force constants comes from the defect's strain and the pure crystal's third-order constants.", "Each phonon's rate of scattering is the T-matrix's, which holds to all orders for one defect in an endless crystal (after Mingo and others, 2010). It's averaged over the defect's orientations, multiplied by the concentration, and added to the phonon's other rates. A rate that is given for a frequency is a weighted mean over the phonons within about 12% of it, each scaled to it as the fourth power (or within about 20% and as the square, for the pure crystal's). So near a sharp resonance it can be far from the rate at that very frequency. Mass and bonds interfere, so their separate parts don't add up to the whole. A resonance here is a frequency at which one scattering channel's phase shift rises through an odd multiple of π/2, where that channel scatters as strongly as it can. It may be sharp or very broad, and is counted only if the shift goes on by at least 0.1π before it falls back. The shifts are found with the crystal's spectrum smoothed over about 0.2% of its highest frequency, so a resonance that needs a sharper feature of that spectrum, such as a flat band's edge, isn't counted. In 200 tests on coarser grids of frequencies and wavevectors, 96% gave the same result within 3%. In the others the lowest resonance moved by up to 60%, or was found on only one grid.", "The pure crystal was relaxed in each method, at 0 K and with no thermal expansion. HSE06's was relaxed in r²SCAN with the hybrid's change in the forces and stress added, as found in a supercell of 64 atoms.", "Its harmonic force constants come from moving each atom by ±0.02 Å, in r²SCAN in a supercell of 216 atoms. HSE06's and PBEsol's are those, plus the method's own difference from r²SCAN in 64 atoms. Each supercell has one k-point, away from Γ, and a cutoff of 420 eV. The host's In has its d shell in the PAW core. The dipoles' long-range part has VASP's Born charges in PBEsol, and the electronic permittivity in r²SCAN from our DFT code. It's multiplied by 1.01 in HSE06 and 0.87 in PBEsol, as fitted to their distant force constants.", "Its third- and fourth-order constants were fitted to the forces in small, randomly shaken supercells, in r²SCAN and in PBEsol. HSE06 has no fit of its own. It takes r²SCAN's, with the third order multiplied by 1.04, the ratio of the two methods' cubic forces in one shaken supercell.", "The conductivity is the lattice's alone, with three-phonon, four-phonon and natural isotope scattering, and is a mean over directions unless one is named. Relaxation times were summed over a mesh of 29,791 wavevectors, except in the three lowest branches, which our own script summed over 6,000 distinct ones that crowd towards Γ. There the three- and four-phonon rates are interpolated, with the three-phonon ones near Γ calculated on meshes two and four times as fine. For longer waves than were calculated, both are taken to fall as the square of the frequency. What the full solution of the Boltzmann equation adds to the relaxation times' result was taken from a mesh of 9,261 wavevectors, and the tunnelling between branches was added."], "known_error": "This method missed our pass mark against measurements at 300 K. For 11 impurities that give few free carriers, r²SCAN's added thermal resistivity is typically off by a factor of 1.6, either way, where the mark was 1.5. The worst three are off by 2.5 to 3, and the conductivity itself typically by 22%. Of 21 pairs of their samples that differ clearly, 15 are in the right order. A twelfth impurity gave no result. It's much worse for dopants that give free carriers. For five in Si, 3C-SiC and GaN, the measured added resistivity is typically four times r²SCAN's, and can be far more, probably because the carriers' own scattering is left out. So these values aren't those of a crystal with that many free carriers. The change in the force constants is cut off beyond the nearest atoms, in every method alike. Against r²SCAN's own forces for a frozen sound wave, on ten dopants, that put the bonds' part of the scattering off by about 10% in the middle of the acoustic band, and by a typical factor of 1.5 (2.7 at worst) at the lowest frequencies tested, either way. Against published calculations of 12 defects, r²SCAN's added resistivity is within 40% for nine. For three shallow dopants it's about two to four times smaller than theirs, which we haven't explained."}, "results": {"r²SCAN": {"mean_conductivity_at_300_K_without_free_carriers_W_per_m_K": {"pure": 63.4, "1e17 per cm³": 62.9, "1e18 per cm³": 58.5, "1e19 per cm³": 40.6, "1e20 per cm³": 19.6, "1e21 per cm³": 7.3}, "defects_per_cm3_that_lower_it_by": {"a tenth": 1.4e+18, "half": 2.4e+19}, "with_1e20_defects_per_cm3": {"fall_at_300_K_percent": 69, "added_thermal_resistivity_at_300_K_m_K_per_kW": 35, "conductivity_at_300_K_with_part_of_the_scattering_W_per_m_K": {"the change of mass alone": 35.2, "the change of the bonds alone": 21.0}, "other_conductivities_W_per_m_K": {"at 200 K": {"pure": 114, "with_defects": 26.7}, "at 400 K": {"pure": 41.8, "with_defects": 15.7}, "at 600 K": {"pure": 23.1, "with_defects": 11.3}, "with boundaries that limit free paths to 20 nm, at 300 K": {"pure": 5.05, "with_defects": 3.45}, "with boundaries that limit free paths to 100 nm, at 300 K": {"pure": 14.2, "with_defects": 6.71}, "with boundaries that limit free paths to 1000 nm, at 300 K": {"pure": 36.9, "with_defects": 11.4}}, "below_which_half_of_the_heat_is_carried_by_relaxation_times_at_300_K": {"frequency_THz": {"pure": 1.5}, "free_path_nm": {"pure": 620}}, "mean_scattering_rates_of_phonons_at_300_K_per_ns": {"0.5 THz": {"by_the_defects": 0.2, "by_their_mass_alone": 0.031, "by_their_bonds_alone": 0.18, "in_the_pure_crystal": 1.2}, "1 THz": {"by_the_defects": 5.0, "by_their_mass_alone": 0.56, "by_their_bonds_alone": 7.8, "in_the_pure_crystal": 5.0}, "1.5 THz": {"by_the_defects": 66, "by_their_mass_alone": 3.6, "by_their_bonds_alone": 110, "in_the_pure_crystal": 5.9}, "2 THz": {"by_the_defects": 66, "by_their_mass_alone": 17, "by_their_bonds_alone": 64, "in_the_pure_crystal": 20}}}, "lowest_resonance": "none up to 3.2 THz, below which over 90% of the pure crystal's heat is carried", "the_guest's_neighbours": [{"to": "4 P", "distance_Å": 2.64, "stretching_constant_eV_per_Å2": 3.3}], "In's_neighbours_in_the_pure_crystal": [{"to": "4 P", "distance_Å": 2.58, "stretching_constant_eV_per_Å2": 5.6}], "principal_stiffnesses_against_moving_that_atom_alone_eV_per_Å2": {"Na": [4.4, 4.4, 4.4], "In in the pure crystal": [9.1, 9.1, 9.1]}}, "HSE06": {"mean_conductivity_at_300_K_without_free_carriers_W_per_m_K": {"pure": 70.2, "1e17 per cm³": 69.5, "1e18 per cm³": 64.7, "1e19 per cm³": 44.8, "1e20 per cm³": 21.3, "1e21 per cm³": 7.78}, "defects_per_cm3_that_lower_it_by": {"a tenth": 1.4e+18, "half": 2.4e+19}, "with_1e20_defects_per_cm3": {"fall_at_300_K_percent": 70, "added_thermal_resistivity_at_300_K_m_K_per_kW": 33, "conductivity_at_300_K_with_part_of_the_scattering_W_per_m_K": {"the change of mass alone": 38.5, "the change of the bonds alone": 22.7}, "other_conductivities_W_per_m_K": {"at 200 K": {"pure": 124, "with_defects": 28.9}, "at 400 K": {"pure": 46.4, "with_defects": 17.2}, "at 600 K": {"pure": 26.5, "with_defects": 12.4}, "with boundaries that limit free paths to 20 nm, at 300 K": {"pure": 5.17, "with_defects": 3.55}, "with boundaries that limit free paths to 100 nm, at 300 K": {"pure": 14.8, "with_defects": 7.07}, "with boundaries that limit free paths to 1000 nm, at 300 K": {"pure": 39.8, "with_defects": 12.3}}, "below_which_half_of_the_heat_is_carried_by_relaxation_times_at_300_K": {"frequency_THz": {"pure": 1.6}, "free_path_nm": {"pure": 690}}, "mean_scattering_rates_of_phonons_at_300_K_per_ns": {"0.5 THz": {"by_the_defects": 0.17, "by_their_mass_alone": 0.028, "by_their_bonds_alone": 0.15, "in_the_pure_crystal": 1.1}, "1 THz": {"by_the_defects": 4.0, "by_their_mass_alone": 0.49, "by_their_bonds_alone": 5.9, "in_the_pure_crystal": 4.9}, "1.5 THz": {"by_the_defects": 53, "by_their_mass_alone": 3.0, "by_their_bonds_alone": 120, "in_the_pure_crystal": 4.6}, "2 THz": {"by_the_defects": 71, "by_their_mass_alone": 13, "by_their_bonds_alone": 69, "in_the_pure_crystal": 17}}}, "lowest_resonance": "none up to 3.5 THz, below which over 90% of the pure crystal's heat is carried", "the_guest's_neighbours": [{"to": "4 P", "distance_Å": 2.63, "stretching_constant_eV_per_Å2": 3.4}], "In's_neighbours_in_the_pure_crystal": [{"to": "4 P", "distance_Å": 2.56, "stretching_constant_eV_per_Å2": 5.8}], "principal_stiffnesses_against_moving_that_atom_alone_eV_per_Å2": {"Na": [4.2, 4.3, 4.3], "In in the pure crystal": [9.4, 9.4, 9.4]}}, "PBEsol": {"mean_conductivity_at_300_K_without_free_carriers_W_per_m_K": {"pure": 52.4, "1e17 per cm³": 51.8, "1e18 per cm³": 47.1, "1e19 per cm³": 32.0, "1e20 per cm³": 16.1, "1e21 per cm³": 6.29}, "defects_per_cm3_that_lower_it_by": {"a tenth": 9.7e+17, "half": 2.1e+19}, "with_1e20_defects_per_cm3": {"fall_at_300_K_percent": 69, "added_thermal_resistivity_at_300_K_m_K_per_kW": 43, "conductivity_at_300_K_with_part_of_the_scattering_W_per_m_K": {"the change of mass alone": 31.1, "the change of the bonds alone": 17.6}, "other_conductivities_W_per_m_K": {"at 200 K": {"pure": 97.6, "with_defects": 22.2}, "at 400 K": {"pure": 34.2, "with_defects": 12.8}, "at 600 K": {"pure": 18.5, "with_defects": 9.0}, "with boundaries that limit free paths to 20 nm, at 300 K": {"pure": 4.65, "with_defects": 3.12}, "with boundaries that limit free paths to 100 nm, at 300 K": {"pure": 12.4, "with_defects": 5.71}, "with boundaries that limit free paths to 1000 nm, at 300 K": {"pure": 30.6, "with_defects": 9.18}}, "below_which_half_of_the_heat_is_carried_by_relaxation_times_at_300_K": {"frequency_THz": {"pure": 1.4}, "free_path_nm": {"pure": 630}}, "mean_scattering_rates_of_phonons_at_300_K_per_ns": {"0.5 THz": {"by_the_defects": 0.33, "by_their_mass_alone": 0.036, "by_their_bonds_alone": 0.33, "in_the_pure_crystal": 1.5}, "1 THz": {"by_the_defects": 12, "by_their_mass_alone": 0.67, "by_their_bonds_alone": 56, "in_the_pure_crystal": 4.5}, "1.5 THz": {"by_the_defects": 110, "by_their_mass_alone": 4.9, "by_their_bonds_alone": 73, "in_the_pure_crystal": 9.6}, "2 THz": {"by_the_defects": 59, "by_their_mass_alone": 27, "by_their_bonds_alone": 56, "in_the_pure_crystal": 27}}}, "lowest_resonance": "none up to 2.9 THz, below which over 90% of the pure crystal's heat is carried", "the_guest's_neighbours": [{"to": "4 P", "distance_Å": 2.62, "stretching_constant_eV_per_Å2": 3.4}], "In's_neighbours_in_the_pure_crystal": [{"to": "4 P", "distance_Å": 2.57, "stretching_constant_eV_per_Å2": 5.6}], "principal_stiffnesses_against_moving_that_atom_alone_eV_per_Å2": {"Na": [4.0, 4.2, 4.3], "In in the pure crystal": [8.9, 8.9, 8.9]}}}, "agreement": "At 300 K, 1e20 of these defects per cm³ lower the mean conductivity by 69% in r²SCAN, 70% in HSE06 and 69% in PBEsol. So the methods roughly agree on the added resistivity, whose largest value is 1.32 times the smallest. Beside that of the In that it replaces, the guest's mean stiffness is 52% lower in r²SCAN, 54% lower in HSE06 and 53% lower in PBEsol. In every method the change of the bonds alone scatters more than that of mass. None of them has a resonance in the range that was searched.", "structure": {"host": {"cell_in_Å": {"r²SCAN": {"a": 5.947}, "HSE06": {"a": 5.922}, "PBEsol": {"a": 5.932}}, "sites_in_r²SCAN": [["In", "4a", 0.0, 0.0, 0.0], ["P", "4c", 0.25, 0.25, 0.25]], "starting_structure": "a measured one from the Crystallography Open Database"}, "the_guest's_place_in_r²SCAN_as_fractions_of_the_cell": [0.0, 0.0, 0.0], "nearby_atoms_in_r²SCAN_in_Å_from_the_guest_with_x_along_a_and_y_in_the_plane_of_a_and_b": [["Na", 0.0, 0.0, 0.0], ["P", 1.52, 1.52, 1.53], ["P", -1.53, -1.53, 1.53], ["P", -1.53, 1.52, -1.52], ["P", 1.52, -1.53, -1.52], ["In", 2.96, 2.96, 0.06], ["In", -0.06, 2.96, -2.96], ["In", 2.96, 0.05, 2.97], ["In", -0.06, -2.97, 2.97], ["In", 2.96, -2.97, -0.05], ["In", 2.96, -0.06, -2.96], ["In", -2.97, -2.97, 0.06], ["In", -2.97, 0.05, -2.96], ["In", 0.05, -2.97, -2.97], ["In", -2.97, 2.97, -0.05], ["In", -2.97, -0.05, 2.97], ["In", 0.05, 2.97, 2.97]]}, "notes": {"on all the methods": ["These values are for this defect alone, spread at random, with no clusters or precipitates. The higher concentrations may be far more than the crystal can dissolve.", "A charged defect comes with free carriers or with other defects that balance its charge, and their own scattering is left out, as is any heat that carriers conduct. For a shallow dopant, the free carriers can scatter more than the dopant does.", "The charge's pull on the ions is included only within the supercell. In 16 tests in r²SCAN, carrying it on to 11 Å by Coulomb's law typically raised the added resistivity by about 10% (from −4 to +21%), so it's probably a little low here, unless other charges screen that pull. The rates at the lowest frequencies typically rose by half, and at most nearly threefold, while some others fell. In 56 more tests it moved the lowest resonance by over 10% in about a tenth, and at most by a factor of two.", "In r²SCAN the defect has less symmetry in the small supercell than in the large one. So where HSE06 and PBEsol split neighbours or stiffnesses that are alike in r²SCAN, that's probably their small supercell's doing.", "Spin–orbit coupling is left out.", "In r²SCAN, the added resistivity at 1e20 per cm³ changes by 2.2% without the finest mesh of wavevectors, by relaxation times, and by 13% if the second neighbours' own force constants come from the strain alone.", "The pure crystal's own force constants and scattering rates were calculated once beforehand, in 161 core-hours, which the runs below leave out.", "VASP prints its BRMIX warning once in a charged cell's first, rough run, since that starts from neutral atoms' density. That one is harmless."]}, "run_times": ["r²SCAN relaxation in VASP, 3 runs (64 to 216 atoms): 631 to 1,666 s each on 32 vCPUs (AMD EPYC, Intel Xeon).", "r²SCAN relaxation in VASP (64 atoms): 230 s on 16 vCPUs (AMD EPYC).", "r²SCAN force constants in VASP (64 atoms): 1,106 s on 16 vCPUs (AMD EPYC).", "the change in the force constants, and the supercell's stability, 4 runs: 2 s each on 4 vCPUs (AMD EPYC, Intel Xeon).", "r²SCAN force constants in VASP, 2 runs (216 atoms): 1,026 to 1,859 s each on 32 vCPUs (AMD EPYC).", "the T-matrix, and the Boltzmann equation in phono3py, 3 runs: 308 to 333 s each on 16 vCPUs (AMD EPYC, Intel Xeon).", "the scattering's phase shifts, for any resonances, 3 runs: 75 to 80 s each on 16 vCPUs (Intel Xeon).", "HSE06 relaxation in VASP (64 atoms): 963 s on 16 vCPUs (AMD EPYC).", "HSE06 force constants in VASP (64 atoms): 1,626 s on 16 vCPUs (AMD EPYC).", "PBEsol relaxation in VASP, 2 runs (64 atoms): 249 to 295 s each on 16 vCPUs (AMD EPYC).", "PBEsol force constants in VASP (64 atoms): 126 s on 16 vCPUs (Intel Xeon)."]}